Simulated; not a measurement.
{"formula": "Hf2Ni2AlBi", "space_group": "I-42d", "property": "large polarons", "method": {"name": "r²SCAN, by Fröhlich's model and Feynman's solution of it, from the band masses, the Born charges and the vibrations at Γ", "program": "dft", "known_error": "In our tests on six simple semiconductors and halides, the electrons' coupling lay within 20% of the value that follows from measurements in five (listed by Devreese, arXiv:cond-mat/0004497) and was half of it in CuCl (whose measured phonon we took from memory), and holes, edges of d or f bands and compounds of Pb, Bi or Po weren't tested."}, "notes": ["Spin–orbit coupling is left out. Where an edge is made of the levels of Hf or Bi, other than s levels, it can change that carrier's mass severalfold, and the other values change with the mass.", "Masses are in electron masses, at the polar phonons' energy from each band edge, and α is the Fröhlich coupling. The model leaves out short-range forces, which can trap a carrier whatever its α.", "Here k is in the reciprocal vectors of the cell that is given.", "The remaining notes are on the crystal's structure and ground state.", "Without spin–orbit coupling, the gap in r²SCAN of a compound of Pb, Bi or Po can be far wider than the real one, as it is in PbTe and Bi₂Te₃."], "caution": "Some of these results are doubtful; see the notes after them.", "structure": {"cell": {"a": 6.054, "c": 12.095}, "sites": [["Hf", "8c", 0, 0, 0.242], ["Ni", "8d", 0.2377, 0.25, 0.125], ["Al", "4a", 0, 0, 0], ["Bi", "4b", 0, 0, 0.5]], "relaxed_in": "r²SCAN", "starting_structure": "a calculated one from the Open Quantum Materials Database"}, "values": {"electron_frohlich_coupling": 0.183, "electron_polaron_binding_meV": 5.4, "electron_polaron_mass_m_e": 0.58, "hole_frohlich_coupling": 0.302, "hole_polaron_binding_meV": 9.0, "hole_polaron_mass_m_e": 1.0, "mean_longitudinal_polar_phonon_meV": 30}, "ground_state": {"method": "r²SCAN", "program": "dft", "energy_above_hull_meV_per_atom": 4, "magnetic_order": "none"}, "notes_on_the_results": {"notes": ["ε∞ is 20.03 and ε₀ is 25.6, and 1/ε∞ − 1/ε₀, as a mean over directions, is 0.0108. The longitudinal polar modes that screen most lie between 25 and 37 meV.", "Electrons, at Γ: the conductivity mass is 0.56, and α uses ⟨√m⟩² = 0.61. Summed over the polar modes, α is 0.18, and with a mean phonon of 30 meV the length √(ħ/2mω) is 14.5 Å. The polaron is bound by 5.4 meV, and its mass is 0.58. With the band's anisotropy, the coupling adds to the polaron's mass, to first order, as α = 0.21 would in a round band. By direction and band, the masses run from about 0.40 to 1.9 or more, so one mass stands for them only roughly. Another valley at a point near k = (0.1, 0, 1), 0.08 eV further from the gap, is left out.", "Holes, at Γ: the conductivity mass is 0.99, and α uses ⟨√m⟩² = 1.7, over 3 bands. Summed over the polar modes, α is 0.30, and with a mean phonon of 30 meV the length √(ħ/2mω) is 8.7 Å. The polaron is bound by 9.0 meV, and its mass is 1.0. By direction and band, the masses run from about 0.27 to 9.4 or more, so one mass stands for them only roughly.", "Each band within 0.12 eV of an edge is calculated out to 0.4 Å⁻¹ from it, and interpolated smoothly between the calculated directions. The conductivity mass is from the carriers' mean squared speed in those bands, by Boltzmann's weights. Their kT is set to two fifths of the phonons' energy, so that a parabolic band's current would be carried at that energy.", "For the coupling and the range of masses, a band is taken as a parabola in each direction, which understates α and the polaron's mass where it flattens further out. Where it doesn't reach the phonons' energy, the parabola is fitted where it comes nearest to that, and is rough. In the coupling, a split-off band counts by its Boltzmann factor at 300 K, or is left out if it's over 0.04 eV away and flat in some direction. A polaron's mass is the conductivity mass times the factor that Feynman's whole solution gives for the ellipsoid that best fits its band.", "With so narrow a calculated gap, ε∞ and a light band's mass can be far off, and the polarons' values with them."]}, "run_times": {"this_property": ["r²SCAN DFPT Γ-point phonons, permittivity and Born charges with their ground state (12 atoms, 200 k-points, further k-points of its own for the field's response): 4.8 min on 16 vCPUs (AMD EPYC).", "r²SCAN single point with band energies, 4 runs (12 atoms, 5×5×5 k-mesh): from 33 s (bands at 10 k-points) to 70 s (bands at 49 k-points) on 4 vCPUs (Intel Xeon), summing to 3.0 min.", "r²SCAN single point with band energies (12 atoms, 5×5×5 k-mesh, bands at 169 k-points): 3.9 min on 4 vCPUs (Intel Xeon).", "Together these used 1.7 vCPU-hours."]}}